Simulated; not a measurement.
{"film": "amorphous Ga–Zn oxide (Ga:Zn = 2:1)", "defect": "two H in an oxygen vacancy", "series": "Pairs of H in oxygen vacancies in amorphous Ga–Zn oxide (Ga:Zn = 2:1), from site to site", "method": "Plane-wave PAW DFT in our DFT code, at the one k-point (¼, ¼, ¼) and at the film's own fixed lattice. r²SCAN found the structures, with the middle of a smooth cutoff at 330 eV in the searches and then at 540 eV. HSE06, DD-PBE0 and HISS are single points at those structures, at 510 eV. DD-PBE0 has 1/ε∞ = 0.313 of exact exchange, by the film's calculated ε∞, and HISS is a double range-separated hybrid. An even number of electrons was relaxed without spin, and then tested for a lower magnetic state in r²SCAN, but in the hybrids only at saddles with a narrow gap. \"HSE06, relaxed\" is no single point, but has each structure converged again in HSE06. At each charge DFT relaxed starting structures about the site, and for a full shell that stayed there a learned potential proposed more. The lowest form at the site was taken, which needn't be the lowest in the cell. Where hops were searched, it then settled, step by step, into any lower minimum that it reaches with its electrons kept, either over less than 0.2 eV or, if that minimum is no hop away, by a way no higher than its lowest hop. Values are for the settled form unless they say otherwise. At charge 0 only forms with both H on metals were searched, and others may lie lower. At +2, which was searched less widely, the pair is H₂, or one H on metal with a hydroxyl near it. A formation energy has the Fermi level at the conduction edge, counts O from ½O₂ and H from ½H₂ at rest, and has Kumagai and Oba's correction for a charge's images. A level (q/q′) is the Fermi level at which those charges tie. Levels are counted from the same method's conduction edge in the perfect cell, with its atoms at rest, so a negative one is in the gap and a positive one in the band. That edge is at Γ, from a 2×2×2 mesh. Electrons that spread over more than a quarter of the atoms are the band's, and give no value. Atoms' shares and charges, lengths and harmonic wavenumbers are r²SCAN's. A free energy adds the ideal gas and three modes for each atom that comes or goes, and no other change in the film's vibrations or edges. To see whether the glass itself had relaxed, each full shell's form was undone, with any missing O put back in the best of up to 25 holes. A form one hop away wasn't, and may include such a gain. It's the end of one of the lowest few hops, and others may end lower. In, Ga and Zn count as bonded to O within 2.65, 2.35 and 2.5 Å, and to H within 2.45, 2.2 and 2.25. A bond to O is broken or made if it passes that by 0.15 Å on both sides. Coordinates are in Å from the O, the vacant site, the H or the middle of two H.", "film's_making": "The film is modelled by 8 cubic, periodic and stoichiometric cells of 168 atoms, with no surface and no hydrogen of their own. A learned potential cooled each from a melt, at 10 K/ps from 1,900 to 700 K, at no pressure. r²SCAN relaxed the cells to zero pressure, though a cube keeps a shear stress of about 1 GPa, and aged them: it put a vacancy (neutral, and +2) or a proton at each O, or a hydride beside each metal atom, relaxed, undid that and relaxed again, and kept any form that was over 0.04 eV lower with no O–O or metal–metal bond. A wider search can still find lower ones. A sputtered or ALD film isn't made so, and its structure may differ.", "known_errors": "At 34 sites r²SCAN's search was repeated with twice the effort and another seed. Of their 60 forms, 49 kept their energy within 0.05 eV. Seven came out lower, by up to 0.4 eV (about 30% of r²SCAN's gap), and four higher, by up to 0.75. Forms in five compositions were relaxed again in cells eight times as large, in r²SCAN at the lower cutoff and with no new search. Some bare vacancies then gave their electrons to the band, and fell by 0.4 to 1.5 eV (30% of r²SCAN's gap or more), so the small cell can hold forms that a film wouldn't. They were all three neutral ones whose filled level lay within 0.3 eV of the conduction edge, three of 13 from there to 0.7, and seven of nine at +1 within 0.6, but none of 13 deeper forms. With electrons kept at the defect, 39 levels moved by 0.05 eV (root mean square; 4% of that gap), and 81 formation energies by 0.06, but 20 others, in which more than five atoms move over 0.5 Å, by 0.18 (15%). At the same structures, 16 r²SCAN levels differed in VASP by 0.04 eV, and 40 formation energies by 0.07 (root mean squares; 3 and 5% of the gap). From each method's conduction edge, 29 levels lay on average 0.57 eV higher in r²SCAN than in the RPA with G₀W₀'s edge, and 0.40 higher in HSE06 (19 and 14% of G₀W₀'s gap). DD-PBE0's and HISS's differed from the RPA's by 2 and 5% of it (root mean squares), though their gaps are 17% wider.", "lab_check": "We found no measured thermodynamic level or formation energy of this defect in an amorphous film, so those and their trends with composition are unchecked. HSE06's gap of amorphous InGaZnO₄ is 21% under measured ones, and DD-PBE0's and HISS's are 8 to 9% over.", "cell": {"atoms": "Ga48 Zn24 O96", "side_Å": 12.84, "film's_density_g/cm³": 5.08}, "site": "cell 6, site 79 (Ga3), an O that was chosen at random, apart from its cell's others", "that_O_in_the_perfect_film": {"its_metals_(and_how_many_O_each_has)": "Ga at 1.87 Å (4 O), Ga at 1.90 Å (4 O), Ga at 1.94 Å (4 O)", "Bader_charge_e": -1.31, "electron's_potential_energy_over_the_mean_at_O_eV": -0.77}, "cell's_gap_eV": {"r²SCAN": 2.04, "HSE06": 3.28, "DD-PBE0": 4.63, "HISS": 4.24, "HSE06, relaxed": 3.31}, "calculated_static_permittivity_in_the_correction": 10.4, "charges": [{"charge": "+2", "starting_structures": "31", "hydrogen_is": "one H on metal and a hydroxyl", "hydrogen": [{"nearest_O_Å": 2.396, "its_metals": "Ga at 1.60 Å (3 O), Ga at 1.94 Å (4 O)", "other_H_Å": 3.45, "Bader_charge_e": -0.42}, {"nearest_O_Å": 0.973, "next_O_Å": 2.47, "between_those_O_Å": 3.37, "nearest_O's_metals": "Ga at 1.93 Å (4 O), Ga at 1.95 Å (4 O)", "other_H_Å": 3.45, "Bader_charge_e": 0.6}], "has_settled_at_another_O_site": {"its_metals_(and_how_many_O_each_has)": "Ga at 1.82 Å (4 O), Ga at 1.88 Å (4 O), Zn at 1.99 Å (4 O)", "Bader_charge_e": -1.3, "electron's_potential_energy_over_the_mean_at_O_eV": 0.14}, "from_the_chosen_site_Å": 1.77, "film's_change": {"furthest_move": "O by 1.58 Å", "move_over_0.5_Å": "7 O, 2 Zn and 2 Ga", "bonds_broken": "2 Ga–O and 2 Zn–O", "bonds_made": "4 Ga–O and 2 Zn–O"}, "atoms_within_3.5_Å_xyz": "O -0.57 0.69 -0.30; Ga 0.56 0.14 1.19; H 0.37 -1.63 0.43; H -0.37 1.63 -0.43; O 2.20 0.34 0.41; Ga -2.45 0.41 -0.61; O 0.16 1.63 2.30; O 0.56 -1.01 2.74; Ga 1.78 -2.35 0.61; O -2.83 -0.68 0.84; Ga 2.81 -0.18 -1.29; O 1.92 0.85 -2.56; Ga 0.26 0.38 -3.28; O 0.09 -1.46 -2.98; O -2.68 -0.72 -2.05", "H's_wavenumbers_cm⁻¹": [3646, 1702, 1056, 989, 767, 579], "formation_energy_eV": {"r²SCAN": 4.39, "HSE06": 4.83, "DD-PBE0": 6.01, "HISS": 5.84, "HSE06, relaxed": 4.86}, "of_which_the_images'_correction_in_r²SCAN_eV": 0.42, "to_add_for_a_free_energy_eV": {"note": "Those two gases can't be in equilibrium together. In H₂, water sets a far lower potential for O, which wasn't calculated."}}, {"charge": "+1", "starting_structures": "2, of which 1 trapped their charge elsewhere in the film and 1 gave electrons to the conduction band", "no_form": "r²SCAN found none here, and the hybrids weren't tried."}, {"charge": "0", "starting_structures": "39", "hydrogen_is": "two H on metals", "hydrogen": [{"nearest_O_Å": 2.533, "its_metals": "Ga at 1.67 Å (3 O), Ga at 1.73 Å (3 O)", "other_H_Å": 2.047, "Bader_charge_e": -0.48}, {"nearest_O_Å": 2.585, "its_metals": "Ga at 1.52 Å (3 O)", "other_H_Å": 2.047, "Bader_charge_e": -0.37}], "from_the_chosen_site_Å": 0.26, "film's_change": {"furthest_move": "O by 0.43 Å"}, "atoms_within_3.5_Å_xyz": "H -0.48 0.75 0.51; H 0.48 -0.75 -0.51; Ga 0.41 1.88 -0.35; Ga -0.83 -0.24 1.88; Ga 1.96 -1.09 -0.43; O 0.81 -0.71 2.45; O 2.12 1.64 -0.93; O -2.06 -1.47 1.37; O -1.45 -1.91 -1.78; O -2.92 0.66 -0.50; O -0.69 2.53 -1.63; Zn -2.77 -1.35 -0.49; O 0.38 3.06 1.09; O 3.10 -0.66 0.93; O -1.37 1.21 2.96", "H's_wavenumbers_cm⁻¹": [2106, 1720, 884, 793, 604, 533], "formation_energy_eV": {"r²SCAN": 4.25, "HSE06": 4.17, "DD-PBE0": 4.19, "HISS": 4.33, "HSE06, relaxed": 4.17}, "to_add_for_a_free_energy_eV": {"for its H, against 0.05 bar of H₂": {"100 °C": 0.64, "250 °C": 0.88}, "note": "Those two gases can't be in equilibrium together. In H₂, water sets a far lower potential for O, which wasn't calculated."}}], "level_(+2/0)_from_the_conduction_edge_eV": {"r²SCAN": -0.07, "HSE06": -0.33, "DD-PBE0": -0.91, "HISS": -0.75, "HSE06, relaxed": -0.35}, "stable_charge_at_the_conduction_edge,_before_any_hop": {"r²SCAN": "0", "HSE06": "0", "DD-PBE0": "0", "HISS": "0", "HSE06, relaxed": "0"}, "those_methods_agree_on_it": true, "formation_energy_of_this_site's_vacancy_with_no_H,_before_any_settling_elsewhere,_by_charge_eV": {"+2": {"r²SCAN": 5.1, "HSE06": 5.56, "DD-PBE0": 6.81, "HISS": 6.8, "HSE06, relaxed": 5.59}, "0": {"r²SCAN": 4.32, "HSE06": 4.23, "DD-PBE0": 4.4, "HISS": 4.76, "HSE06, relaxed": 4.23}}, "energy_of_filling_it_from_H₂,_for_each_H,_with_electrons_at_the_conduction_edge_eV": {"from charge 0 to 0": {"r²SCAN": -0.03, "HSE06": -0.03, "DD-PBE0": -0.1, "HISS": -0.22, "HSE06, relaxed": -0.03}, "from charge +2 to 0": {"r²SCAN": -0.43, "HSE06": -0.69, "DD-PBE0": -1.31, "HISS": -1.23, "HSE06, relaxed": -0.71}}, "notes": ["At charge +2, the film doesn't go back once the defect is undone, but in r²SCAN stays 0.27 eV over where it began."], "note_on_the_runs": "A run of rough relaxations has up to four, with the time of all and the steps of the longest.", "run_times": ["rough r²SCAN relaxations of a search, in our DFT code, 29 runs (168 to 169 atoms): 83 to 2,450 s each on 4 vCPUs (AMD EPYC, Intel Xeon).", "relaxations with a learned potential, and not DFT, 2 runs (169 atoms): 5 s each on one shared H100.", "r²SCAN relaxation and single point, in our DFT code, 4 runs (168 to 169 atoms): 143 to 239 s each on 8 vCPUs (AMD EPYC).", "single points in HSE06, DD-PBE0, HISS, with the search for lower states, in our DFT code, 3 runs (168 to 169 atoms): 45 to 82 s each on one H100.", "HSE06 relaxation and single point, in our DFT code, 3 runs (168 to 169 atoms): 21 to 33 s each on one H100.", "r²SCAN force constants by finite differences, in our DFT code, 3 runs (168 to 169 atoms): 172 to 511 s each on 8 vCPUs (AMD EPYC, Intel Xeon).", "the molecule O₂ in each method, in our DFT code (2 atoms): 43 s on one H200.", "the molecule H₂ in each method, in our DFT code (2 atoms): 56 s on one H200.", "single points in r²SCAN, HSE06, DD-PBE0, HISS, with the search for lower states, in our DFT code (168 atoms): 120 s on one H100.", "single points in HSE06, with the search for lower states, in our DFT code (168 atoms): 36 s on one H100."]}